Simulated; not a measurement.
{"formula": "CaY2SnO6", "space_group": "R3", "property": "band gap", "method": {"name": "HSE06, without phonons or spin–orbit coupling, but for the values that name the coupling", "program": "dft"}, "notes": ["The change that spin–orbit coupling makes to the gap is from HSE06 made self-consistent with it.", "Coordinates of k are in the reciprocal axes of the conventional cell."], "values": {"band_gap_eV": 5.28, "gap_type": "indirect", "valence_top_at": "zone-boundary point k = (0.5, 0, 0.5)", "conduction_bottom_at": "Γ", "least_direct_gap_eV": 5.48, "least_direct_gap_at": "Γ", "band_gap_with_spin_orbit_eV": 5.28, "least_direct_gap_with_spin_orbit_eV": 5.46}, "structure": {"cell": {"a": 5.678, "c": 14.918}, "sites": [["Ca", "3a", 0, 0, 0], ["Y", "3a", 0, 0, 0.2184], ["Y", "3a", 0, 0, 0.7219], ["Sn", "3a", 0, 0, 0.5111], ["O", "9b", 0.0051, 0.3704, 0.7792], ["O", "9b", 0.0553, 0.6689, 0.2723]], "relaxed_in": "r²SCAN", "starting_structure": "a calculated one from the Alexandria database"}, "ground_state": {"method": "r²SCAN", "program": "dft", "energy_above_hull_meV_per_atom": 58, "band_gap_eV": 4.26, "band_gap_with_spin_orbit_eV": 4.26, "magnetic_order": "none"}, "notes_on_the_results": {"on_the_method": {"known_error": "In our tests on crystals other than halides to which it gave 4 to 6 eV, HSE06 missed 14 measured band gaps by 0.4 eV on average, nearly always too narrow, and 28 edges of absorption by as much, either way."}}, "run_times": {"this_property": ["HSE06 single point with band energies, 2 runs (10 atoms): 12 s (3×3×3 k-mesh, bands at 1 k-point) and 16 s (50 k-points, bands at 2 k-points) on 16 vCPUs (AMD EPYC).", "HSE06+SOC single point with band energies (10 atoms, 3×3×3 k-mesh, bands at 1 k-point): 78 s on 16 vCPUs (AMD EPYC).", "Together these used 28 vCPU-minutes."]}}